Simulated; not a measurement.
{"formula": "Sc2Mn3Al", "space_group": "C2", "property": "magnetic ground state among collinear orders", "method": {"name": "r²SCAN", "program": "dft", "known_error": "On metals of V to Ni other than oxides and halides in our tests, it told rightly whether a magnet has a net moment or is an antiferromagnet in 82 of 96, made strong magnets' net moments 14% too large on average, and gave moments to 13 of 22 that have no magnetic order. Its competing phases and elements may have used any of our builds. Put on one zero, their energies agreed within 0.13 meV per atom in nine of ten, but about one magnetic run in fifty ended in another state."}, "notes": ["The moments are spins alone, and a site's is that within a sphere whose radius is about 0.4 of its atom's shortest bond.", "A label such as Mn1 counts that element's sites, in the structure's order.", "Plain r²SCAN's moments in the antiferromagnetic metals that we tested were about right where the measured ones are large, but 1 to 2 μB too high where those are about 2 μB or less. Plain r²SCAN also gives moments, small or large, to many metals that have no magnetic order.", "r²SCAN's large moments on Mn made several metals' volumes over 5% too large in our tests."], "caution": "Some of these results are doubtful; see the notes after them.", "values": {"magnetic_order": "antiferromagnetic", "kind_of_order_is_decided_in_this_method": true, "net_moment_μB_per_formula_unit": 0.0, "site_moments_μB": {"Sc": [0.24, -0.24], "Mn1": [3.62, -3.62], "Mn2": [3.6, -3.6]}, "list_of_orders": [{"order": "spins opposed in 2/3 of the Mn–Mn pairs at 2.70 Å, 1/3 at 4.51 Å and 1/3 at 4.68 Å", "energy_meV_per_magnetic_atom": -60}, {"order": "the ground state's order (spins opposed in 2/3 of the Mn–Mn pairs at 2.70 Å, 2/3 at 4.51 Å and 1/3 at 4.68 Å)", "energy_meV_per_magnetic_atom": -57}, {"order": "spins opposed in 2/3 of the Mn–Mn pairs at 2.70 Å, 1/3 at 4.51 Å and 2/3 at 4.68 Å", "energy_meV_per_magnetic_atom": -44}, {"order": "spins opposed in 2/3 of the Mn–Mn pairs at 2.70 Å, 2/3 at 4.51 Å and 2/3 at 4.68 Å", "energy_meV_per_magnetic_atom": -29}, {"order": "parallel spins on Mn with Sc opposed", "energy_meV_per_magnetic_atom": 0}]}, "structure": {"cell": {"a": 9.204, "b": 5.291, "c": 5.284, "beta": 124.61}, "sites": [["Sc", "4c", 0.1243, 0, 0.3725], ["Mn", "2a", 0, 0.5139, 0], ["Mn", "4c", 0.2491, 0.7283, 0.9965], ["Al", "2b", 0, 0.4806, 0.5]], "relaxed_in": "r²SCAN", "starting_structure": "a calculated one from the Alexandria database"}, "ground_state": {"method": "r²SCAN", "program": "dft", "energy_above_hull_meV_per_atom": 11}, "notes_on_the_results": {"notes": ["By their coarse meshes of k-points, the list's energies can be several meV off.", "The crystal's relaxation began in space group R-3m with 6 atoms in the primitive cell, and didn't keep that symmetry.", "Spins are opposed in all of the Mn1–Mn2 pairs at 2.57 Å and in all of the Mn2–Mn2 pairs at 2.65 Å.", "This is the lowest state found from 14 collinear starts. The list's distances and energies, per Mn, are from rougher runs with fewer k-points, on the structure relaxed from parallel spins. With the two compared states relaxed and with the full k-points, this state lies 103 meV per Mn below the state whose large Mn spins are parallel. The order that is lowest in the list ends 15.6 meV per Mn above this one. The list leaves out further states, from −1.9 up.", "By our own fit to the orders' energies, the Mn–Mn pairs at 2.70 Å favour opposed spins, yet this order has 1/3 of them parallel. So a non-collinear order, which this search leaves out, may be lower."]}}